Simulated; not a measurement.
{"formula": "KClO3", "space_group": "P2_1/m", "property": "relaxed structure and ground state", "method": {"name": "SCAN", "program": "VASP 6.6.1", "in_general": "The crystal is relaxed with density functional theory in VASP, a plane-wave PAW code, using SCAN, a meta-GGA functional, with spin. DFT starts from a learned potential's guess (PET-MAD or PET-OMat) where that lies near the starting structure, and from the starting structure too where the guess goes far. A few collinear magnetic orders are tried wherever a moment survives, and the relaxation keeps the starting symmetry unless such an order lowers it. All this is at 0 K, for perfectly ordered crystals, without zero-point energy, spin–orbit coupling, a Hubbard U or long-range dispersion forces. VASP gives the energies, forces and stresses, and our own optimiser moves the atoms and the cell, with the stress corrected for the finite cutoff."}, "structure": {"cell": {"a": 4.613, "b": 5.548, "c": 6.833, "beta": 107.71}, "sites": [["K", "2e", 0.1507, 0.25, 0.2891], ["Cl", "2e", 0.4421, 0.25, 0.8261], ["O", "2e", 0.7793, 0.25, 0.8817], ["O", "4f", 0.3349, 0.0356, 0.6942]], "relaxed_in": "SCAN", "starting_structure": "a measured one from the Crystallography Open Database", "before_relaxation": {"space_group": "P2_1/m", "cell": {"a": 4.63, "b": 5.568, "c": 6.968, "beta": 108.37}, "sites": [["K", "2e", 0.1469, 0.25, 0.2914], ["Cl", "2e", 0.4465, 0.25, 0.8255], ["O", "2e", 0.7844, 0.25, 0.8835], ["O", "4f", 0.3399, 0.0361, 0.6943]]}}, "values": {"volume_Å3_per_atom": 16.66, "density_g_per_cm3": 2.44, "formation_energy_eV_per_atom": -0.82, "band_gap_eV": 6.05, "least_direct_gap_eV": 6.06, "magnetic_order": "none"}, "measured": ["Measured at an unlisted temperature: a = 4.630 Å, b = 5.568 Å, c = 6.968 Å and β = 108.37° (Acta Crystallographica B 37, 913, 1981; COD 2106873). The relaxed volume is 2.3% smaller. In the measured cell, the relaxed fractional coordinates put every atom within 0.03 Å of its measured place."], "notes_on_the_results": {"notes": ["Relaxed KClO₃: space group P2_1/m, 10 atoms in the primitive cell, 16.66 Å³ per atom, 2.44 g/cm³", "Neighbours: K has 9 O at 2.77 to 3.06 Å. Cl has 3 O at 1.48 Å. O1 has 1 Cl at 1.48 Å and 3 K (1 at 2.79 and 2 at 3.06 Å). O2 has 1 Cl at 1.48 Å and 3 K (1 at 2.77, 1 at 2.83 and 1 at 2.89 Å).", "Formation energy: −0.820 eV per atom, from bcc K (space group Im-3m), Cl₂ molecules and O₂ molecules.", "Magnetism: no moments survive from a start with parallel spins.", "Band gap (SCAN): 6.05 eV, indirect, from a point near k = (0.5, 0.14, −0.5) to a point near k = (0.49, 0.32, −0.46). At their nearest, the two edges' k-points lie 0.21 Å⁻¹ apart. The least direct gap is 6.06 eV, at a point near k = (0.5, 0.29, −0.49). Here k is in the reciprocal axes of the conventional cell."]}, "run_times": {"this_calculation": ["VASP, SCAN single point, 2 runs (10 atoms): 1.8 min (36 k-points, spin-polarised, light settings) and 2.8 min (144 k-points) on 4 vCPUs (AMD EPYC).", "The learned potential PET-OMat, finite-difference Hessian to precondition DFT's relaxation (10 atoms): 15 s on 4 vCPUs (AMD EPYC).", "VASP, SCAN relaxation (10 atoms, 36 k-points, 7 steps): 6.7 min on 4 vCPUs (AMD EPYC).", "VASP, SCAN single point with band energies (10 atoms, 60 k-points, bands at 196 k-points): 12 min on 4 vCPUs (AMD EPYC).", "Together these used 96 vCPU-minutes."]}}